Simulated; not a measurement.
{"fragment": "Al(Me-amd)", "formula": "AlC4H9N2", "abbreviations": {"Me-amd": "N,N'-dimethylacetamidinate, C4H9N2"}, "face": "Ru(0001)", "about": "Part of a network of reactions for the thermal atomic layer deposition of Ru on itself. The slab was cut from the crystal at rev-vdW-DF2's lattice (a = 2.711, c = 4.276 Å), and is 6.4 Å thick, with its lowest 50% of atoms held. In rev-vdW-DF2's tests of this slab with Cl, CO and an adatom, a finer k-mesh than the energies' moved an energy of adsorption by up to 0.01 eV (0.5%), a wider cell (where the site was the same) by 0.01 eV (0.6%), and more held layers by 0.07 eV (3.3%), where the percentages are of those energies' mean size.", "method": "Plane-wave PAW DFT. rev-vdW-DF2 made the structures and vibrations, from starts that learned potentials proposed, and r²SCAN+rVV10, optB88-vdW and RPBE are single points on those structures. optB88-vdW is close kin to rev-vdW-DF2, so their agreement shows little, and RPBE has no dispersion, so it binds large fragments too weakly. A star marks what is adsorbed. Each fragment is alone in its cell on a clean face, where a film that grows is crowded and rough. Energies are electronic, with no zero-point energy unless they say so. The slab is Ru64, with its lowest 32 atoms held, in a cell of 1.02 nm² by 25 Å, with a dipole correction. Its k-mesh is 2×2 shifted for structures and 3×3 shifted for energies, which are extrapolated from a Gaussian smearing of 0.2 eV. Each energy had a search for lower electronic states. rev-vdW-DF2's also tested for a magnet, and the other methods have spin only where it found one. Free molecules and solids were relaxed in rev-vdW-DF2 too, in cells and meshes of their own, and each method has one cutoff for them and the slab. Atoms count as bonded within 1.22 times the sum of their covalent radii plus 0.1 Å, and hollows of different stacking aren't told apart. Wavenumbers are with the slab held still, so by the reduced mass the stretch of a bond to one of its atoms is too low, by up to about half where that atom is much the lighter.", "search": "The learned potential PET-MAD relaxed 112 starts, which were made by docking it at random sites. It then tried 96 changes to the lowest. Another learned potential relaxed 144 more starts. DFT relaxed 5 of the proposed structures.", "known_errors": ["Against 9 binding energies of H, O and small molecules on Ru, Rh and Ir, derived from measurements, the mean absolute error was 0.33 eV (29% of the mean size) in rev-vdW-DF2, 0.49 (43%) in r²SCAN+rVV10, 0.33 (29%) in optB88-vdW and 0.29 (25%) in RPBE. In rev-vdW-DF2, all of them were too strong. RPBE's error is mostly that of NH₃ and two alkanes, which it binds too weakly or not at all. In rev-vdW-DF2, 7 differences between them of over 0.2 eV (0.61 on average) were 25% off, and 100% had the right sign. So rev-vdW-DF2 missed our pass mark (0.2 eV and 25%, with differences under 50% off and 85% right in sign). Trends between faces are barely tested. No measured case had a halogen, a precursor or a large ligand, or was on Mo or a compound.", "In all 26 whole reactions that were checked against tabulated enthalpies (of metal halides, carbonyls and RuO₄), all four methods put the way from the gaseous precursor to the film too far uphill, by a mean 1.6 to 1.9 eV a molecule (47% to 57% of the mean size). Their spread doesn't show this error, and how it's shared among the steps is unknown.", "A random 75 early fragments were searched again, about three times as hard and from another seed. In rev-vdW-DF2 that found a state over 0.1 eV lower (3% of a mean formation energy) in 6 of them, by at most 0.8 eV. The larger ones among them had had about 50 to 65 starts on PET-MAD, where later ones have 112."], "formation_energy_eV": {"reaction": "Al(solid) + 4 CH4(g) + 2 NH3(g) → Al(Me-amd)* + 6.5 H2(g)", "rev-vdW-DF2": 1.48, "r²SCAN+rVV10": 1.84, "optB88-vdW": 1.36, "RPBE": 4.34, "range": "2.98 eV, 132% of their mean size (0.48 eV without RPBE)", "signs": "agree"}, "in_rev-vdW-DF2": {"bonded": "Al to 3 Ru; N to 1 Ru (×2); C to 1 Ru", "bonds_to_the_slab_Å": {"Al1–Ru(s)": [2.42, 2.73, 2.73], "N6–Ru(s)": [2.16], "C7–Ru(s)": [2.22], "N12–Ru(s)": [2.17]}, "own_bonds_Å": {"Al1–N6": 1.94, "C2–N6": 1.46, "Al1–C7": 2.51, "N6–C7": 1.48, "C7–C8": 1.51, "Al1–N12": 1.94, "C7–N12": 1.48, "N12–C13": 1.46}, "bader_charge_e": 0.36, "bader_charges_e": {"Al1": 1.67, "C2": 0.33, "N6": -1.24, "C7": 0.41, "C8": 0.02, "N12": -1.24, "C13": 0.33}, "work_function_eV": {"clean": 5.3, "with_it": 4.03}, "d_band_centre_of_the_bonded_atoms_when_clean_eV": -1.46, "largest_move_of_a_slab_atom_Å": 0.11, "wavenumbers_cm-1": "79 103 115 167 192 200 257 290 293 309 317 330 336 344 415 418 544 552 614 710 786 1004 1023 1065 1080 1085 1115 1139 1150 1185 1341 1383 1387 1402 1403 1413 1423 1433 1440 2796 2803 2871 2925 2927 2985 2985 3003 3038", "poses_and_their_eV_above_it_on_the_structures_mesh": [["Al to 3 Ru; N to 1 Ru (×2); C to 1 Ru", 0.0], ["Al to 3 Ru", 0.12], ["Al to 3 Ru", 0.14]], "structure_Å": "Al1 0.00 0.00 2.06; C2 0.49 3.00 2.87; H3 1.08 3.86 2.48; H4 -0.57 3.25 2.75; H5 0.72 2.88 3.95; N6 0.78 1.77 2.13; C7 2.17 1.26 2.12; C8 3.06 1.79 3.23; H9 4.07 1.35 3.15; H10 3.18 2.87 3.15; H11 2.65 1.55 4.23; N12 1.92 -0.20 2.13; C13 2.86 -1.05 2.87; H14 2.55 -2.10 2.75; H15 2.88 -0.79 3.94; H16 3.89 -0.96 2.47; Ru(s) 1.71 -0.62 0.02; Ru(s) 0.31 1.79 0.02; Ru(s) -1.14 -0.66 0.03; Ru(s) 2.97 1.72 0.10"}, "run_times": ["a search for a fragment's poses with the learned potential PET-MAD (80 atoms): 958 s on 16 vCPUs (Intel Xeon).", "relaxations with a learned potential, and not DFT (80 atoms): 22 s on one shared H100.", "rev-vdW-DF2 relaxation of a slab, 6 runs (64 to 80 atoms): 29 to 602 s each on 16 vCPUs (AMD EPYC, Intel Xeon).", "rev-vdW-DF2 single point on a slab, with a search for lower electronic states, 3 runs (64 to 80 atoms): 18 to 319 s each on 16 vCPUs (AMD EPYC).", "r²SCAN+rVV10 single point on a slab, with a search for lower electronic states, 2 runs (64 to 80 atoms): 115 to 167 s each on 16 vCPUs (AMD EPYC).", "optB88-vdW single point on a slab, with a search for lower electronic states, 2 runs (64 to 80 atoms): 35 to 74 s each on 16 vCPUs (AMD EPYC).", "RPBE single point on a slab, with a search for lower electronic states, 2 runs (64 to 80 atoms): 31 to 70 s each on 16 vCPUs (AMD EPYC, Intel Xeon).", "rev-vdW-DF2 force constants of an adsorbate by finite differences in the DFT code, 3 runs (80 atoms): 531 to 885 s each on 16 vCPUs (AMD EPYC)."]}